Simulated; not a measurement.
{"formula": "K2In2As3", "space_group": "P2_1/c", "property": "Bader charges", "method": {"name": "r²SCAN+rVV10, with Bader's analysis of the density", "program": "our DFT code", "known_error": "In our tests on over 100 crystals, our DFT code's and VASP's mean charges of an element differed by 0.01 e in the median, and by about 0.3 e at most, in perchlorates, where our DFT code's match a calculation with all the electrons."}, "notes": ["Sites are numbered by element in the order of the structure's list, and are given only where an element's atoms differ by 0.05 e or more.", "A Bader charge is not an oxidation state: in a salt it's usually smaller, and in an alloy it also counts how the atoms share the space.", "Our own script averages the atoms' charges, and gives any maximum of the density on a bond between two like atoms of a non-metal or metalloid to those atoms.", "The remaining notes are on the crystal's structure and ground state.", "The gap in r²SCAN+rVV10 is typically 20 to 30% too narrow, by our tests."], "structure": {"cell": {"a": 14.395, "b": 7.121, "c": 15.781, "beta": 90.41}, "sites": [["K", "4e", 0.0621, 0.0807, 0.0906], ["K", "4e", 0.1565, 0.5621, 0.0233], ["K", "4e", 0.3579, 0.0402, 0.0084], ["K", "4e", 0.417, 0.5477, 0.1074], ["In", "4e", 0.0897, 0.7485, 0.2584], ["In", "4e", 0.1825, 0.2302, 0.3328], ["In", "4e", 0.3162, 0.7467, 0.3245], ["In", "4e", 0.4082, 0.2156, 0.27], ["As", "4e", 0.0216, 0.0446, 0.343], ["As", "4e", 0.1663, 0.5713, 0.3932], ["As", "4e", 0.2463, 0.6447, 0.672], ["As", "4e", 0.2512, 0.2048, 0.1767], ["As", "4e", 0.3375, 0.0609, 0.41], ["As", "4e", 0.4711, 0.5424, 0.3294]], "relaxed_in": "r²SCAN+rVV10", "starting_structure": "a measured one from the Crystallography Open Database"}, "values": {"mean_charges_e": {"K": 0.78, "In": 0.71, "As": -0.99}, "charges_of_unlike_sites_e": {"In1": 0.68, "In2": 0.73, "In3": 0.72, "In4": 0.69, "As1": -1.04, "As2": -1.11, "As3": -0.81, "As4": -0.78, "As5": -1.14, "As6": -1.04}, "mean_basin_volumes_Å3": {"K": 22.8, "In": 22.8, "As": 37.0}}, "ground_state": {"method": "r²SCAN+rVV10", "program": "our DFT code", "energy_above_hull_meV_per_atom": 0, "magnetic_order": "none"}, "run_times": {"this_property": ["Our DFT code, r²SCAN+rVV10 single point with Bader charges (56 atoms, 36 k-points): 1.9 min on 16 vCPUs (Intel Xeon)."]}}